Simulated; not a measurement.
{"formula": "TaV5Cr6", "space_group": "Cmmm", "property": "Bader charges", "method": {"name": "r²SCAN, with Bader's analysis of the density", "program": "our DFT code", "known_error": "In our tests on over 100 crystals, our DFT code's and VASP's mean charges of an element differed by 0.01 e in the median, and by about 0.3 e at most, in perchlorates, where our DFT code's match a calculation with all the electrons."}, "notes": ["A Bader charge is not an oxidation state: in a salt it's usually smaller, and in an alloy it also counts how the atoms share the space.", "Our own script averages the atoms' charges, and gives any maximum of the density on a bond between two like atoms of a non-metal or metalloid to those atoms.", "Electrons between the atoms, as in an electride, count as an atom's unless the density has a maximum there.", "The values leave out spin–orbit coupling.", "The remaining notes are on the crystal's structure and ground state.", "r²SCAN puts the magnetic metals Cr, Fe and Co too low in energy beside many of their compounds, so one that has been made can seem unstable, most of all where that element is among its competing phases.", "r²SCAN can give a metal moments that are too large, or that the real one lacks, and can choose the wrong order."], "structure": {"cell": {"a": 4.216, "b": 12.633, "c": 5.967}, "sites": [["Ta", "2a", 0, 0, 0], ["V", "2d", 0, 0, 0.5], ["V", "4i", 0, 0.333, 0], ["V", "4j", 0, 0.3333, 0.5], ["Cr", "4l", 0, 0.5, 0.2582], ["Cr", "8n", 0, 0.17, 0.2545]], "relaxed_in": "r²SCAN", "starting_structure": "a calculated one from the Alexandria database"}, "values": {"mean_charges_e": {"Ta": 0.04, "V": 0.48, "Cr": -0.41}, "mean_basin_volumes_Å3": {"Ta": 16.8, "V": 11.6, "Cr": 14.0}}, "ground_state": {"method": "r²SCAN", "program": "our DFT code", "energy_above_hull_meV_per_atom": 87, "magnetic_order": "ferrimagnetic"}, "run_times": {"this_property": ["Our DFT code, r²SCAN single point with Bader charges (12 atoms, 540 k-points, spin-polarised): 92 s on 16 vCPUs (Intel Xeon)."]}}